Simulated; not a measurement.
{"formula": "MnNiAs4", "space_group": "P2/m", "property": "plasma frequency and Fermi velocity", "method": {"name": "r²SCAN", "program": "The DFT code and BoltzTraP2 26.3.1", "known_error": "In our tests on 28 metals, its plasma frequencies missed the measured ones by 13% in the median and were mostly too high, most of all in the magnets Fe and FeSn, at 1.7 and 2.6 times the measured."}, "notes": ["BoltzTraP2 interpolated the bands from 735 irreducible k-points. The sums over the Fermi surface are at 300 K, without spin–orbit coupling. The plasma frequency is Drude's, unscreened. All electrons are taken to have one mean free path λ, which isn't calculated. Correlations that make electrons heavier are left out.", "These are the figures of the magnetic order that is given, and can change much with that order.", "The remaining notes are on the crystal's structure and ground state.", "r²SCAN can give a metal moments that are too large, or that the real one lacks, and can choose the wrong order."], "caution": "The crystal's structure or ground state is in some doubt; see the notes after the results.", "values": {"plasma_frequency_eV": 3.65, "rms_fermi_velocity_1e5_m_per_s": 4.75, "resistivity_times_mean_free_path_1e-16_ohm_m2": 19.2, "lowest_plasma_frequency_eV": 2.54, "highest_plasma_frequency_eV": 4.6, "resistivity_times_mean_free_path_along_best_axis_1e-16_ohm_m2": 13.3, "resistivity_times_mean_free_path_along_worst_axis_1e-16_ohm_m2": 34.7}, "structure": {"cell": {"a": 4.97, "b": 3.476, "c": 5.971, "beta": 90.11}, "sites": [["Mn", "1a", 0, 0, 0], ["Ni", "1h", 0.5, 0.5, 0.5], ["As", "2m", 0.2002, 0, 0.38], ["As", "2n", 0.315, 0.5, 0.8637]], "relaxed_in": "r²SCAN", "starting_structure": "a calculated one from the Open Quantum Materials Database"}, "ground_state": {"method": "r²SCAN", "program": "dft", "energy_above_hull_meV_per_atom": 27, "magnetic_order": "antiferromagnetic"}, "notes_on_the_results": {"notes": ["The plasma frequency is 4.60 eV along b, 3.53 at 7° from [101] and 2.54 at 3° from [10−1], with a root mean square of 3.65. On their own k-mesh, these sums have 0.39 states per eV and atom at the Fermi level.", "The resistivity times λ is 13.3 × 10⁻¹⁶ Ω m² along b, 19.2 at 8° from [101] and 34.7 at 2° from [10−1], with a harmonic mean of 19.2.", "The remaining notes are on the crystal's structure and ground state.", "The crystal's relaxation moved far from the starting structure."]}, "run_times": {"this_property": ["r²SCAN single point with band energies, 6 runs (12 atoms, 440 k-points, spin-polarised): from 34 s (bands at 104 k-points) to 50 s (bands at 320 k-points) on 16 vCPUs (AMD EPYC), summing to 4.2 min.", "BoltzTraP2, band interpolation and Boltzmann transport, 3 runs (12 atoms, 16 bands): from 5 s (104 irreducible k-points) to 8 s (735 irreducible k-points) on 4 vCPUs (Intel Xeon), summing to 18 s.", "Together these used 69 vCPU-minutes."]}}